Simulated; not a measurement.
{"material": "Pca2₁ HfO₂(100) on Fm-3m Cu(100)", "what": "A dielectric film's permittivity, and the inverse capacitance of its ideal interface, calculated in r²SCAN+rVV10", "check_against_measurements": "The interface capacitance from this method failed its check against measurements, so it is only an ideal, abrupt interface's and shouldn't be taken for a real device's. On six measured capacitors it did worse than guessing, being about 60 m²/F too low for two of amorphous Al₂O₃, for which sapphire stood in, and from 7 too low to 9 too high for the others. The permittivities were far better than guessing, but also missed the bars that were set beforehand: the static one through a few crystals with soft modes, and the electronic one narrowly.", "cell": {"method": "Both lattices are from r²SCAN+rVV10 in VASP, and the electrode is strained to fit the film. This is the pair's smallest fit, whose faces needn't be those that would grow. The learned potential PET-MAD, with D3's dispersion, relaxed 32 placings and chose the endings and how the two lie. r²SCAN+rVV10 in our DFT code then relaxed the stack to 0.01 eV/Å, within any symmetry that it nearly had, and with the electrode's last 3 Å held where that potential left it. The DFT runs have no spin. It wasn't searched for unstable modes, and nothing tests whether the two would react.", "film": {"bulk_lattice_lengths_A": [5.223, 5.015, 5.037], "atoms": 54, "thickness_between_outer_atoms_A": 23.1, "plane_at_the_interface_before_relaxing": "1 O"}, "electrode": {"bulk_lattice_lengths_A": [3.569, 3.569, 3.569], "atoms": 24, "thickness_between_outer_atoms_A": 8.9, "plane_at_the_interface_before_relaxing": "4 Cu", "strain_in_the_plane": "−0.2% and −0.7%"}, "shortest_distance_across": "2.01 Å, from the electrode's Cu to the film's O"}, "definitions": "The permittivity is along the film's normal. For a film of thickness t, 1/C per area is t/(ε ε₀) plus this one interface's inverse capacitance, and a capacitor's other interface adds its own. t counts from where the film would begin if all its atoms had the density of its middle, and each Å by which that plane is moved into the film adds 11.29/ε m²/F. A negative value only means that the film acts thinner than t. The added oxide thickness is the same quantity in Å of SiO₂. The electrode's imperfect screening is included. A small part of that, the Fermi level's rise within its bands, was worked out from its levels outside the program. Here t counts from 1.36 Å above the electrode's highest atom. Our DFT code's own output counts t from the input's dielectric_boundary, midway between the two sides, and lacks that small part, so it prints another value.", "with_relaxed_ions": {"method": "r²SCAN+rVV10, on 5×5 k-points with 0.15 eV of Gaussian smearing. A charged sheet over the film draws in 3×10¹² electrons per cm², and the values come from a straight line through the potential's change in the film. The ions relax in its field, at 0 K, with the film free along its normal and in shear but clamped in its plane. Constant forces cancel those that the first relaxation left.", "program": "Our DFT code (PAW, 500 eV)", "known_error": "The permittivity was a median of 4% from measurements at room temperature, on 39 crystals, but four of the five measured above 30 came out 18 to 110% too high. The inverse capacitance failed its check, and in trials on about 40 stacks a thicker film, a tighter relaxation or an electrode's finer k-mesh moved it by up to 0.8 m²/F, but for one that then fell into another structure.", "errors_from_the_lines_bend_and_any_leak_alone": {"permittivity": 0.06, "inverse_capacitance_m2_per_F": 0.03}, "static_permittivity": 18.5, "inverse_interface_capacitance_m2_per_F": 0.7, "added_oxide_thickness_A": 0.2}, "with_frozen_ions": {"method": "r²SCAN+rVV10, on 5×5 k-points with 0.15 eV of Gaussian smearing. A charged sheet over the film draws in 3×10¹² electrons per cm², and the values come from a straight line through the potential's change in the film. The ions are frozen.", "program": "Our DFT code (PAW, 500 eV)", "known_error": "The permittivity was 5% too high on average, against 36 measured crystals. This inverse capacitance wasn't compared with measurements. A k-mesh twice as fine moved it by up to 0.3 m²/F on ten electrodes. VASP repeated it within 0.5 on five of the six stacks that had a value in both codes.", "errors_from_the_lines_bend_and_any_leak_alone": {"permittivity": 0.02, "inverse_capacitance_m2_per_F": 0.2}, "electronic_permittivity": 4.63, "inverse_interface_capacitance_m2_per_F": 0.1, "added_oxide_thickness_A": 0.0}, "bulk_crystal": {"method": "The dielectric response of the film's bulk crystal in r²SCAN+rVV10, along the film's normal, at 0 K and in a fixed cell", "program": "our DFT code", "known_error": "Against measurements, the electronic value was 5% too high on average (41 crystals). The static one was a median of 5% off (43), but up to 60% too high where a mode is soft, and over three times too high in rutile.", "pressure_at_this_lattice_GPa": 0.8, "static_permittivity": 18.5, "electronic_permittivity": 4.67}, "structure": {"about": "As relaxed above. The first 54 atoms are the film's.", "cell_in_the_plane_A": [[5.015, 0.0], [0.0, 5.037]], "symbols": "O O Hf Hf O O O O Hf Hf O O O O Hf Hf O O O O Hf Hf O O O O Hf Hf O O O O Hf Hf O O O O Hf Hf O O O O Hf Hf O O O O Hf Hf O O Cu Cu Cu Cu Cu Cu Cu Cu Cu Cu Cu Cu Cu Cu Cu Cu Cu Cu Cu Cu Cu Cu Cu Cu", "positions_A": "0.01 3.94 39.66; 2.46 1.24 39.47; 1.19 2.66 38.73; 3.78 5.11 38.55; 2.71 3.56 37.86; 0.08 1.40 37.62; 0.10 3.90 37.08; 2.74 0.96 36.75; 3.80 2.64 36.14; 1.17 5.13 35.83; 2.17 3.40 35.24; 4.83 1.38 34.85; 4.81 3.89 34.51; 2.16 0.85 34.07; 1.15 2.63 33.51; 3.82 0.10 33.19; 2.82 3.35 32.64; 0.16 1.37 32.16; 0.17 3.88 31.92; 2.83 0.82 31.43; 3.82 2.63 30.89; 1.14 0.11 30.56; 2.13 3.33 30.02; 4.80 1.37 29.52; 4.79 3.89 29.32; 2.13 0.81 28.80; 1.14 2.63 28.27; 3.82 0.11 27.94; 2.84 3.33 27.41; 0.17 1.37 26.89; 0.17 3.89 26.70; 2.84 0.81 26.18; 3.82 2.63 25.65; 1.14 0.11 25.32; 2.13 3.33 24.79; 4.79 1.37 24.28; 4.80 3.89 24.06; 2.13 0.82 23.56; 1.14 2.63 23.03; 3.82 0.12 22.69; 2.82 3.35 22.17; 0.16 1.37 21.68; 0.15 3.90 21.39; 2.81 0.85 20.94; 3.81 2.62 20.40; 1.15 0.12 20.06; 2.17 3.39 19.53; 4.84 1.39 19.11; 4.86 3.95 18.65; 2.19 0.91 18.29; 1.18 2.60 17.75; 3.79 0.14 17.41; 2.66 3.57 16.88; 4.91 1.61 16.54; 1.18 1.85 6.00; 4.94 3.10 7.73; 1.19 1.84 9.52; 4.95 3.09 11.29; 1.19 1.86 13.10; 4.94 3.08 14.94; 3.69 1.85 6.00; 2.44 3.10 7.73; 3.69 1.84 9.52; 2.44 3.11 11.30; 3.69 1.86 13.09; 2.43 3.14 14.92; 1.18 4.36 6.00; 4.94 0.59 7.73; 1.18 4.36 9.52; 4.95 0.59 11.32; 1.18 4.33 13.10; 4.95 0.49 14.84; 3.69 4.36 6.00; 2.44 0.59 7.73; 3.70 4.37 9.52; 2.44 0.58 11.31; 3.71 4.33 13.09; 2.45 0.61 14.75"}, "run_times": ["structure search with the learned potential PET-MAD and D3 (78 atoms): 180 s on 16 vCPUs (AMD EPYC).", "r²SCAN+rVV10 relaxation of the stack in our DFT code (78 atoms): 422 s on 16 vCPUs (AMD EPYC).", "r²SCAN+rVV10 gating of the stack with frozen ions in our DFT code (78 atoms): 617 s on 16 vCPUs (AMD EPYC).", "r²SCAN+rVV10 gating of the stack with relaxed ions in our DFT code (78 atoms): 2,755 s on 32 vCPUs (AMD EPYC).", "r²SCAN+rVV10 dielectric response of the bulk crystal in our DFT code (12 atoms): 57 s on 16 vCPUs (AMD EPYC)."]}